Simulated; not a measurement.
{"formula": "YCo2Zn3", "space_group": "Imma", "property": "magnetic ground state among collinear orders", "method": {"name": "r²SCAN", "program": "dft", "known_error": "On metals of V to Ni other than oxides and halides in our tests, it told rightly whether a magnet has a net moment or is an antiferromagnet in 82 of 96, made strong magnets' net moments 14% too large on average, and gave moments to 13 of 22 that have no magnetic order. Its competing phases and elements may have used any of our builds. Put on one zero, their energies agreed within 0.13 meV per atom in nine of ten, but about one magnetic run in fifty ended in another state."}, "notes": ["The moments are spins alone, and a site's is that within a sphere whose radius is about 0.4 of its atom's shortest bond.", "A label such as Zn2 counts that element's sites, in the structure's order.", "The polarisation is averaged over about 0.1 eV.", "Moments that are too large can reverse the polarisation's sign, as they do in iron.", "r²SCAN puts the magnetic metals Cr, Fe and Co too low in energy beside many of their compounds, so one that has been made can seem unstable, most of all where that element is among its competing phases.", "In our tests r²SCAN made most magnetic metals' net moments too large, a few by over half. A weak moment can be several times too large, and even a large one may not be real."], "caution": "Some of these results are doubtful; see the notes after them.", "values": {"magnetic_order": "ferromagnetic", "kind_of_order_is_decided_in_this_method": false, "net_moment_μB_per_formula_unit": 2.47, "magnetisation_T": 0.31, "site_moments_μB": {"Y": -0.07, "Co": 1.49, "Zn2": -0.03, "Zn1": -0.03}, "spin_polarisation_at_fermi_level_percent": 15, "list_of_orders_from_another_structure_or_filling": [{"order": "spins opposed in 2/3 of the Co–Co pairs at 2.94 Å, all at 4.06 Å and none at 5.89 Å", "energy_meV_per_magnetic_atom": -35}, {"order": "spins opposed in 1/3 of the Co–Co pairs at 2.94 Å, half at 4.06 Å and 2/3 at 5.89 Å", "energy_meV_per_magnetic_atom": -34}, {"order": "spins opposed in 1/3 of the Co–Co pairs at 2.94 Å, all at 4.06 Å and 2/3 at 5.89 Å", "energy_meV_per_magnetic_atom": -32}, {"order": "spins opposed in 1/3 of the Co–Co pairs at 2.94 Å, none at 4.06 Å and 2/3 at 5.89 Å", "energy_meV_per_magnetic_atom": -32}, {"order": "parallel spins", "energy_meV_per_magnetic_atom": 0}, {"order": "spins opposed in all of the Co–Co pairs at 2.94 Å, all at 4.06 Å and all at 5.89 Å", "energy_meV_per_magnetic_atom": 52}]}, "structure": {"cell": {"a": 8.181, "b": 8.873, "c": 5.086}, "sites": [["Y", "4e", 0, 0.25, 0.7294], ["Co", "8h", 0, 0.0748, 0.2029], ["Zn", "4c", 0.25, 0.25, 0.25], ["Zn", "8f", 0.2651, 0, 0]], "relaxed_in": "r²SCAN", "starting_structure": "a calculated one from the Alexandria database"}, "ground_state": {"method": "r²SCAN", "program": "dft", "energy_above_hull_meV_per_atom": 83}, "notes_on_the_results": {"notes": ["By their coarse meshes of k-points, the list's energies can be several meV off.", "The crystal's relaxation began in space group P6/mmm with 6 atoms in the primitive cell, and didn't keep that symmetry.", "The magnetic order is undecided, since an order that lay near or below parallel spins in rougher runs has no final run on this structure. The values are for the lowest that has one.", "This is the lowest state found from 12 collinear starts. The list's distances and energies, per Co, are from rougher runs with fewer k-points, on the structure to which parallel spins first relaxed. With the two compared states relaxed and with the full k-points, the best other state (spins opposed in 1/3 of the pairs at 2.94 Å, half at 4.06 Å and 2/3 at 5.89 Å) lies 6.2 meV per Co higher. The list leaves out further states, from −29 up.", "Parallel spins gain 129 meV per Co by a distortion that changes the crystal's symmetry, to which an opposed order led.", "Another order, which lay 32 meV per Co below parallel spins in the rougher runs, has no final run on this state's structure. So their lead may be smaller.", "The list is from before parallel spins gained 129 meV per Co, so its differences hold much of that gain, and aren't couplings of the spins."]}}